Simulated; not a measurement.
{"series": "Ions by the loss of Br from InH₃₋ₙBrₙ, in the gas", "what_changes": "the number of H ligands that Br replaces, n", "about": "These values are gathered from the members' own records, and the series may have further members that aren't given here. A pair of members is compared in the methods that have both. The methods disagree on it if two put it in opposite orders, each by more than any stated margin, and it's otherwise too close to tell if one is within that margin. Signs are counted likewise. A percentage is null where the mean size is within the margin. Agreement between methods doesn't show that they're right.", "quantities": [{"quantity": "the threshold at 0 K of dissociative attachment, with the electron on what is lost, in eV", "methods_and_checks": ["A threshold is the least energy that an electron has to bring for the parts at rest, with no barrier or resonance calculated, and a negative one means that the step gives out energy. Single points in PySCF, in a triple-zeta basis with diffuse functions (quadruple zeta for CCSD(T)), on ωB97X-D3(BJ) structures, with a shared spin–orbit shift and, unless the value is vertical, zero-point energy. A member may never have been made. Each ion has the lowest form that any start reached. Other isomers weren't searched for, and may lie lower. Thresholds of attachment aren't checked against measurements."], "members": [{"member": "e⁻ + InH2Br → InH2 + Br⁻", "ωB97M-V": 0.39, "PBE0-D3(BJ)": 0.39, "r²SCAN-D4": 0.35, "B2GP-PLYP-D3(BJ)": 0.45, "CCSD(T)": 0.4}, {"member": "e⁻ + InHBr2 → InHBr + Br⁻", "ωB97M-V": 0.13, "PBE0-D3(BJ)": 0.1, "r²SCAN-D4": 0.04, "B2GP-PLYP-D3(BJ)": 0.15, "CCSD(T)": 0.13}, {"member": "e⁻ + InBr3 → InBr2 + Br⁻", "ωB97M-V": -0.13, "PBE0-D3(BJ)": -0.16, "r²SCAN-D4": -0.21, "B2GP-PLYP-D3(BJ)": -0.12, "CCSD(T)": -0.11}], "agreement": {"margin": 0.05, "all methods": {"on_each_member's_sign": {"agree": 2, "disagree": 0, "too_close_to_tell": 1}, "on_each_pair's_order": {"agree": 3, "disagree": 0}}, "PBE0-D3(BJ) against ωB97M-V": {"on_each_member's_sign": {"agree": 3, "disagree": 0}, "on_each_pair's_order": {"agree": 3, "disagree": 0}, "mean_difference": -0.02, "mean_absolute_difference_as_percent_of_the_mean_size": 9.2, "mean_absolute_difference_in_changes_between_members_as_percent_of_their_mean_size": 5.8}, "r²SCAN-D4 against ωB97M-V": {"on_each_member's_sign": {"agree": 2, "disagree": 0, "too_close_to_tell": 1}, "on_each_pair's_order": {"agree": 3, "disagree": 0}, "mean_difference": -0.07, "mean_absolute_difference_as_percent_of_the_mean_size": 32.3, "mean_absolute_difference_in_changes_between_members_as_percent_of_their_mean_size": 9.6}, "B2GP-PLYP-D3(BJ) against ωB97M-V": {"on_each_member's_sign": {"agree": 3, "disagree": 0}, "on_each_pair's_order": {"agree": 3, "disagree": 0}, "mean_difference": 0.03, "mean_absolute_difference_as_percent_of_the_mean_size": 13.8, "mean_absolute_difference_in_changes_between_members_as_percent_of_their_mean_size": 9.6}, "CCSD(T) against ωB97M-V": {"on_each_member's_sign": {"agree": 3, "disagree": 0}, "on_each_pair's_order": {"agree": 3, "disagree": 0}, "mean_difference": 0.01, "mean_absolute_difference_as_percent_of_the_mean_size": 4.6, "mean_absolute_difference_in_changes_between_members_as_percent_of_their_mean_size": 3.8}}}, {"quantity": "the threshold at 0 K of dissociative ionisation, in eV", "methods_and_checks": ["A threshold is the least energy that an electron has to bring for the parts at rest, with no barrier or resonance calculated, and a negative one means that the step gives out energy. Single points in PySCF, in a triple-zeta basis with diffuse functions (quadruple zeta for CCSD(T)), on ωB97X-D3(BJ) structures, with a shared spin–orbit shift and, unless the value is vertical, zero-point energy. A member may never have been made. Each ion has the lowest form that any start reached. Other isomers weren't searched for, and may lie lower. The check that follows covers only the members that are marked as within it. On 16 measured thresholds of dissociative ionisation (of halomethanes, three hydrides and three carbonyls), ωB97M-V is off by a mean of 0.25 eV (2.1%), which passes the limit of 3% that was set beforehand, as do its trends."], "members": [{"member": "e⁻ + InH2Br → InH2⁺ + Br + 2 e⁻", "ωB97M-V": 10.28, "PBE0-D3(BJ)": 10.36, "r²SCAN-D4": 10.47, "B2GP-PLYP-D3(BJ)": 10.33, "CCSD(T)": 10.34}, {"member": "e⁻ + InHBr2 → InHBr⁺ + Br + 2 e⁻", "ωB97M-V": 10.59, "PBE0-D3(BJ)": 10.64, "r²SCAN-D4": 10.74, "B2GP-PLYP-D3(BJ)": 10.62, "CCSD(T)": 10.65}, {"member": "e⁻ + InBr3 → InBr2⁺ + Br + 2 e⁻", "ωB97M-V": 10.9, "PBE0-D3(BJ)": 10.94, "r²SCAN-D4": 11.05, "B2GP-PLYP-D3(BJ)": 10.92, "CCSD(T)": 10.96}], "agreement": {"margin": 0.05, "all methods": {"on_each_member's_sign": {"agree": 3, "disagree": 0}, "on_each_pair's_order": {"agree": 3, "disagree": 0}}, "PBE0-D3(BJ) against ωB97M-V": {"on_each_member's_sign": {"agree": 3, "disagree": 0}, "on_each_pair's_order": {"agree": 3, "disagree": 0}, "mean_difference": 0.0567, "mean_absolute_difference_as_percent_of_the_mean_size": 0.5, "mean_absolute_difference_in_changes_between_members_as_percent_of_their_mean_size": 6.5}, "r²SCAN-D4 against ωB97M-V": {"on_each_member's_sign": {"agree": 3, "disagree": 0}, "on_each_pair's_order": {"agree": 3, "disagree": 0}, "mean_difference": 0.163, "mean_absolute_difference_as_percent_of_the_mean_size": 1.5, "mean_absolute_difference_in_changes_between_members_as_percent_of_their_mean_size": 6.5}, "B2GP-PLYP-D3(BJ) against ωB97M-V": {"on_each_member's_sign": {"agree": 3, "disagree": 0}, "on_each_pair's_order": {"agree": 3, "disagree": 0}, "mean_difference": 0.0333, "mean_absolute_difference_as_percent_of_the_mean_size": 0.3, "mean_absolute_difference_in_changes_between_members_as_percent_of_their_mean_size": 4.8}, "CCSD(T) against ωB97M-V": {"on_each_member's_sign": {"agree": 3, "disagree": 0}, "on_each_pair's_order": {"agree": 3, "disagree": 0}, "mean_difference": 0.06, "mean_absolute_difference_as_percent_of_the_mean_size": 0.6, "mean_absolute_difference_in_changes_between_members_as_percent_of_their_mean_size": 0.0}}}, {"quantity": "the threshold at 0 K of dissociative attachment, with the electron on what remains, in eV", "methods_and_checks": ["A threshold is the least energy that an electron has to bring for the parts at rest, with no barrier or resonance calculated, and a negative one means that the step gives out energy. Single points in PySCF, in a triple-zeta basis with diffuse functions (quadruple zeta for CCSD(T)), on ωB97X-D3(BJ) structures, with a shared spin–orbit shift and, unless the value is vertical, zero-point energy. A member may never have been made. Each ion has the lowest form that any start reached. Other isomers weren't searched for, and may lie lower. Thresholds of attachment aren't checked against measurements."], "members": [{"member": "e⁻ + InH2Br → InH2⁻ + Br", "ωB97M-V": 2.26, "PBE0-D3(BJ)": 2.34, "r²SCAN-D4": 2.37, "B2GP-PLYP-D3(BJ)": 2.36, "CCSD(T)": 2.25}, {"member": "e⁻ + InHBr2 → InHBr⁻ + Br", "ωB97M-V": 1.11, "PBE0-D3(BJ)": 1.2, "r²SCAN-D4": 1.24, "B2GP-PLYP-D3(BJ)": 1.16, "CCSD(T)": 1.1}, {"member": "e⁻ + InBr3 → InBr2⁻ + Br", "ωB97M-V": -0.2, "PBE0-D3(BJ)": -0.1, "r²SCAN-D4": -0.07, "B2GP-PLYP-D3(BJ)": -0.21, "CCSD(T)": -0.22}], "agreement": {"margin": 0.05, "all methods": {"on_each_member's_sign": {"agree": 3, "disagree": 0}, "on_each_pair's_order": {"agree": 3, "disagree": 0}}, "PBE0-D3(BJ) against ωB97M-V": {"on_each_member's_sign": {"agree": 3, "disagree": 0}, "on_each_pair's_order": {"agree": 3, "disagree": 0}, "mean_difference": 0.09, "mean_absolute_difference_as_percent_of_the_mean_size": 7.6, "mean_absolute_difference_in_changes_between_members_as_percent_of_their_mean_size": 0.8}, "r²SCAN-D4 against ωB97M-V": {"on_each_member's_sign": {"agree": 3, "disagree": 0}, "on_each_pair's_order": {"agree": 3, "disagree": 0}, "mean_difference": 0.123, "mean_absolute_difference_as_percent_of_the_mean_size": 10.4, "mean_absolute_difference_in_changes_between_members_as_percent_of_their_mean_size": 0.8}, "B2GP-PLYP-D3(BJ) against ωB97M-V": {"on_each_member's_sign": {"agree": 3, "disagree": 0}, "on_each_pair's_order": {"agree": 3, "disagree": 0}, "mean_difference": 0.0467, "mean_absolute_difference_as_percent_of_the_mean_size": 4.5, "mean_absolute_difference_in_changes_between_members_as_percent_of_their_mean_size": 4.5}, "CCSD(T) against ωB97M-V": {"on_each_member's_sign": {"agree": 3, "disagree": 0}, "on_each_pair's_order": {"agree": 3, "disagree": 0}, "mean_difference": -0.0133, "mean_absolute_difference_as_percent_of_the_mean_size": 1.1, "mean_absolute_difference_in_changes_between_members_as_percent_of_their_mean_size": 0.4}}}]}